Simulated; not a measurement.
{"formula": "TiNbPd2", "space_group": "Pmmm", "property": "orbital make-up of the electronic states", "method": {"name": "r²SCAN, with Löwdin's projections of the states", "program": "our DFT code", "known_error": "In our tests on 61 crystals, our DFT code and VASP agreed within 0.05 eV on a centre and 1 point on a share nine times in ten, but another choice of orbitals often changes a share by 10 to 60% of itself, and typically moves a centre by 0.1 eV, or by 0.3 for an early metal's d and 0.7 for a metal's p."}, "notes": ["Our DFT code projects the states on free atoms' orbitals, made orthogonal by Löwdin's method, and our own script averages over energy, so counts and shares are approximate.", "A shell's centre is the mean energy of the middle 80% of its filled states, over all its element's atoms, and its marks are the means around their 10% and 90% points. Its count includes its share of the bonds, so a formally empty shell has one too.", "Energies are from the Fermi level, and states are counted down to −12 eV, or −17 for Ti 3d and Nb 4d. A shell may have gaps between its marks, so its centre is a mean and needn't be a level. Weight in a distant band can pull a mark far out, and the centre too.", "Densities of states are of both spins, and are converged to about 5%, except beside narrow peaks and in dips. Those at the Fermi level are averaged over about 0.1 eV, so beside a steep edge they take in its tail.", "The rest of the states lies in shells that aren't named, such as most elements' outer s, or in no orbital, as between the atoms. Most metals' empty p shells aren't projected on, so their neighbours' counts and shares take in part of that weight.", "The remaining notes are on the crystal's structure and ground state.", "r²SCAN can give a metal moments that are too large, or that the real one lacks, and can choose the wrong order."], "structure": {"cell": {"a": 2.805, "b": 4.009, "c": 5.602}, "sites": [["Ti", "1a", 0, 0, 0], ["Nb", "1c", 0, 0, 0.5], ["Pd", "2t", 0.5, 0.5, 0.2466]], "relaxed_in": "r²SCAN", "starting_structure": "a calculated one from the Alexandria database"}, "values": {"filled_shells": {"Ti 3d": {"electrons_per_atom": 2.8, "centre_eV": -1.73, "lower_mark_eV": -4.6, "upper_mark_eV": -0.3}, "Nb 4d": {"electrons_per_atom": 4.3, "centre_eV": -2.22, "lower_mark_eV": -5.0, "upper_mark_eV": -0.4}, "Pd 4d": {"electrons_per_atom": 9.2, "centre_eV": -3.77, "lower_mark_eV": -5.1, "upper_mark_eV": -2.0}}, "states_at_the_fermi_level_per_eV_per_atom": 0.72, "mean_states_per_eV_per_atom_in_ranges_from_the_fermi_level": {"−1.5 to 0 eV": 0.92, "−0.3 to 0 eV": 0.8, "0 to 0.3 eV": 0.75, "0 to 1.5 eV": 0.93}, "shares_at_the_fermi_level_percent": {"Ti 3d": 34, "Nb 4d": 34, "Pd 4d": 21, "the rest": 12}, "states_at_the_fermi_level_per_eV_per_atom_of_its_element": {"Ti 3d": 0.97, "Nb 4d": 0.97, "Pd 4d": 0.3}}, "ground_state": {"method": "r²SCAN", "program": "our DFT code", "energy_above_hull_meV_per_atom": 80, "magnetic_order": "antiferromagnetic"}, "notes_on_the_results": {"notes": ["Within 1.5 eV of the Fermi level the density of states, per eV and atom and averaged over about 0.1 eV, is highest (1.22) at +1.25 eV. Within 1.5 eV of the Fermi level it is lowest (0.72) at the Fermi level."]}, "run_times": {"this_property": ["Our DFT code, r²SCAN single point with density of states (8 atoms, 468 k-points, 2,300-point k-mesh for the density of states, spin-polarised): 36 s on 16 vCPUs (Intel Xeon)."]}}